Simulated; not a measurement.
{"formula": "CsNaP3", "space_group": "Fmmm", "property": "spin–orbit splittings at the band edges", "method": {"name": "r²SCAN with spin–orbit coupling", "program": "dft", "known_error": "In our tests on 11 semiconductors with no atom heavier than tellurium, r²SCAN's split-off energies were typically 5% under the measured ones (in Carrier and Wei, arXiv:cond-mat/0403409), while its gaps are usually too narrow, and its spin splittings have had only one test against measurement (Sakano et al., arXiv:1205.3005)."}, "notes": ["The bands, and so the gap, were made self-consistent with spin–orbit coupling, with no atom moved.", "The crystal has an inversion, which with time reversal keeps every level twofold, so no band's spins are split.", "Coordinates of k are in the reciprocal axes of the conventional cell."], "caution": "The crystal's structure or ground state is in some doubt; see the notes after the results.", "structure": {"cell": {"a": 7.841, "b": 8.994, "c": 16.05}, "sites": [["Cs", "8f", 0.25, 0.25, 0.25], ["Na", "8h", 0, 0.2434, 0], ["P", "8i", 0, 0, 0.3701], ["P", "16n", 0.2427, 0, 0.4328]], "relaxed_in": "r²SCAN+rVV10", "starting_structure": "a calculated one from the Open Quantum Materials Database"}, "values": {"r²SCAN_gap_without_the_coupling_eV": 0.27, "r²SCAN_gap_with_the_coupling_eV": 0.27, "valence_top_at": "zone-boundary point k = (0, 1, 0)", "conduction_bottom_at": "Γ", "valence_spin_splitting_meV": 0, "valence_spin_splitting_coefficient_α_eV_Å": 0, "conduction_spin_splitting_meV": 0, "conduction_spin_splitting_coefficient_α_eV_Å": 0}, "ground_state": {"method": "r²SCAN+rVV10", "program": "dft", "energy_above_hull_meV_per_atom": 61, "magnetic_order": "none"}, "notes_on_the_results": {"notes": ["Without the coupling, neither edge is a threefold level that lies clear of the other bands, so no split-off energy is given.", "The remaining notes are on the crystal's structure and ground state.", "In r²SCAN+rVV10, a gap as narrow as this crystal's is often half the real one, or less."]}, "run_times": {"this_property": ["r²SCAN single point, 2 runs (10 atoms): 9 s (32 k-points) and 16 s (147 k-points) on 4 vCPUs (Intel Xeon).", "r²SCAN single point with band energies (10 atoms, 96 k-points, bands at 88 k-points): 9 s on 16 vCPUs (Intel Xeon).", "r²SCAN single point with band energies (10 atoms, 96 k-points, bands at 15 k-points): 17 s on 4 vCPUs (Intel Xeon).", "r²SCAN+SOC single point with band energies (10 atoms, 63 k-points, with a search for the band edges over many further k-points): 11 s on 16 vCPUs (Intel Xeon).", "Together these used 8.1 vCPU-minutes."]}}